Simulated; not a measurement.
{"formula": "V6RhAl", "space_group": "Pm-3", "property": "electric field gradients and quadrupole couplings", "method": {"name": "r²SCAN", "program": "dft", "known_error": "In our tests on 74 crystals, 83 quadrupole couplings of various elements lay typically 10% from the measured ones, and within 25% four times in five, though small ones can be far off."}, "notes": ["The gradients are for atoms at rest. Vzz is the tensor's principal value of largest size. A coupling is the size of eQVzz/h, for the isotope's tabulated quadrupole moment Q (Stone, IAEA, INDC(NDS)-0833, 2021)."], "caution": "Some of these results are doubtful; see the notes after them.", "values": {"sites": {"V": {"Vzz_1e21_V_per_m2": -2.29, "asymmetry": 0.9, "Vzz_axis": "along ⟨100⟩", "isotope": "51V", "quadrupole_coupling_size_MHz": 2.88, "highest_NQR_line_MHz": 0.564}, "Rh": {"Vzz_1e21_V_per_m2": 0.0}, "Al": {"Vzz_1e21_V_per_m2": 0.0}}}, "structure": {"cell": {"a": 4.756}, "sites": [["V", "6f", 0.2481, 0, 0.5], ["Rh", "1a", 0, 0, 0], ["Al", "1b", 0.5, 0.5, 0.5]], "relaxed_in": "r²SCAN", "starting_structure": "a calculated one, made by putting other elements into a structure from the Materials Project or the Crystallography Open Database and relaxing it with the learned potential PET-OMat"}, "ground_state": {"method": "r²SCAN", "program": "dft", "energy_above_hull_meV_per_atom": 40, "magnetic_order": "none"}, "notes_on_the_results": {"notes": ["By Löwdin's projections, V's d orbitals hold 4.01 electrons, and dxy + dx²−y² − (dxz + dyz)/2 − dz² is +0.19, with z along the axis of Vzz. These counts move charge from anions to cations, so they compare only between sites with like neighbours, and to about 0.03 electron. A positive imbalance makes Vzz more positive, but uneven p orbitals, which aren't counted, often outweigh it.", "Where the asymmetry is near 1, Vzz's sign and axis say little."]}, "run_times": {"this_property": ["r²SCAN single point with electric field gradients (8 atoms, 3,456 k-points): 7 s on 16 vCPUs (AMD EPYC).", "r²SCAN single point with electric field gradients (8 atoms, 2,000 k-points): 16 s on 4 vCPUs (AMD EPYC).", "r²SCAN single point (8 atoms, 864 k-points): 7 s on 4 vCPUs (AMD EPYC).", "Together these used 3.4 vCPU-minutes."]}}